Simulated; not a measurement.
{"formula": "MnAlSi", "space_group": "I4mm", "property": "point defect", "of": {"defect": "C on Si's site"}, "method": {"name": "r²SCAN supercell at one k-point, searched from several starting structures in PBEsol, corrected for its size, and set against HSE06's band edges", "program": "VASP 6.6.1, with our DFT code for the band edges and the permittivity, and pydefect 0.10.1 for the correction", "known_error": "This sort of defect wasn't checked systematically, but donors' levels deeper than 0.1 eV were 0.4 eV from measured ones on average, and anion vacancies' 0.6 eV; formation energies were 0.5 eV off for Schottky and Frenkel pairs, nearly all in halides, and a like calculation of neutral oxygen vacancies was 0.8 eV off."}, "notes": ["Charges from +2 to −2 were calculated, in a supercell of 60 atoms whose images lie 9.5 Å apart. There, at one mean-value k-point, away from Γ, VASP relaxed 19 defect structures with PBEsol, and then, with r²SCAN, the best at each charge that the defect held. A relaxation stops, often at its first step in the second functional, once it is predicted to gain under 4 meV more in the first or 8 meV in the second, and that gain is counted. One that runs out of steps may have up to 50 meV left. The size correction (after Kumagai and Oba) uses a static permittivity of 37 to 43 by axis.", "An electron that might trap itself beside it wasn't sought. Only the nearest neighbours are listed, so longer bonds may be left out.", "The remaining notes are on the crystal's structure and ground state.", "In an intermetallic compound, boride, carbide or silicide of a transition metal, the gap in r²SCAN can be too wide as well as too narrow."], "caution": "Some of these results are doubtful; see the notes after them.", "structure": {"cell": {"a": 2.998, "c": 7.925}, "sites": [["Mn", "2a", 0, 0, 0], ["Al", "2a", 0, 0, 0.3272], ["Si", "2a", 0, 0, 0.6419]], "relaxed_in": "r²SCAN", "starting_structure": "a calculated one from the Alexandria database"}, "values": {"stable_charges": null, "transition_levels": null, "formation_energy_with_fermi_level_at_valence_band_top_eV": null, "formation_energy_with_fermi_level_in_mid_gap_eV": null}, "ground_state": {"method": "r²SCAN", "program": "our DFT code", "energy_above_hull_meV_per_atom": 30, "magnetic_order": "none"}, "notes_on_the_results": {"notes": ["The band edges are HSE06's, by our DFT code, 2.0 eV apart. Aligned by the mean electrostatic potential, HSE06's valence-band top lies 0.72 eV below r²SCAN's, and its conduction-band bottom 0.46 eV above r²SCAN's, whose gap is 0.87 eV with the supercell's settings. Unless it is said below, a deep level stays put while those edges move, so its depth changes by that edge's shift.", "The defect's levels aren't settled, since the search for a trapped hole found only one that has at most a quarter of its orbital on any one atom, and whose depth this method can't give.", "What follows is what came out all the same, and none of it is settled. As the Fermi level rises through the gap, the defect's charge goes from +2 to 0, then −1. (+2/0) isn't settled: at a charge of +1, its electron might trap itself in so polar a crystal, and no distortion that would trap it was calculated. Whatever that state's energy, the charges +2 and 0 cross 0.52 eV above the valence-band top and 1.52 eV below the conduction-band bottom. The charge of 0 may not be stable at all, since the state at a charge of +1 may lie lower. (0/−1) lies 1.83 eV above the valence-band top and 0.21 eV below the conduction-band bottom.", "At a charge of 0, it has 2 Al at 2.04 to 2.78 Å and 4 Mn at 2.10 Å, where Si had 5 Mn at 2.40 to 2.84 Å and 5 Al at 2.49 to 2.58 Å (of which 1 Mn is now 3.55 Å away and 3 Al are now 2.79 Å away), and lies 0.6 Å off the site. At a charge of −1, with one unpaired electron and 46% of the atoms' spin on two Mn, it has 2 Mn at 1.89 Å, 1 Si at 2.02 Å and 3 Al at 2.07 to 2.65 Å, where Si had 5 Mn at 2.40 to 2.84 Å and 5 Al at 2.49 to 2.58 Å (of which 3 Mn are now 3.16 to 3.32 Å away and 2 Al are now 3.22 Å away), and lies 1.1 Å off the site. At a charge of +2, it has 1 Al at 2.04 Å and 4 Mn at 2.06 Å, where Si had 5 Mn at 2.40 to 2.84 Å and 5 Al at 2.49 to 2.58 Å (of which 1 Mn is now 3.59 Å away and 4 Al are now 2.81 to 2.84 Å away), and lies 0.6 Å off the site.", "Formation energy, not settled: 3.16 eV with the Fermi level in mid-gap (2.11 eV at the valence-band top and 2.95 eV at the conduction-band bottom), under the conditions of growth that favour the defect most, with chemical potentials, counted from the elements at 0 K, of −0.38 eV for C and −0.22 eV for Si, in equilibrium with solid MnAl from the Materials Project and solid SiC from the Materials Project.", "At a charge of −1 the defect can capture a hole from the valence-band top, which frees 1.83 eV. Its luminescence isn't settled, since its levels aren't, so these numbers are only for information. The atoms then move, by 5.3 amu^½ Å in mass-weighted distance, and give 0.69 eV to phonons, so the emission peaks at 1.13 eV. Of that relaxation, 0.05 eV is the correction for the cell's size, mostly for the ions' polarisation beyond it. The motion and its forces are only those within the cell. By the forces that set off that motion, the phonons' mean energy is 16 meV, and so the Huang–Rhys factor is 45. That makes the band 0.25 eV wide at half its height in the cold, and 0.45 eV at 300 K. The two states' parabolas cross 0.46 eV up, which is the classical barrier to capture without light. Any error in HSE06's gap passes into these energies.", "(0/−1) lies inside r²SCAN's own conduction band, and is in the gap only if it really stays put while that edge moves to HSE06's.", "These further numbers aren't settled. A state at a charge of +1 isn't counted, since a carrier might trap itself more deeply. If it is counted, then by r²SCAN's own states, at +2, +1, 0, −1 and −2, (+2/+1) lies 0.24 eV above the valence-band top, and (+1/0) lies 0.80 eV above the valence-band top. At a charge of +1 the search for a trapped hole found one that is bound by 0.02 eV, but only 21% of it lies on its leading atom. The distortion that traps the hole costs 0.10 eV, so that its light would peak at 1.93 eV.", "The remaining notes are on the crystal's structure and ground state.", "The crystal lies 30 meV per atom above another structure of this formula, one from our own calculations in space group P4/nmm."]}, "run_times": {"this_property": ["Our DFT code, r²SCAN single point (3 atoms, 243 k-points): 5 s on 4 vCPUs (AMD EPYC).", "Our DFT code, HSE06 single point with band energies (3 atoms, 512 k-points, bands at 5 k-points): 7.5 min on 16 vCPUs (AMD EPYC).", "Our DFT code, r²SCAN single point with band energies (3 atoms, 512 k-points, bands at 4 k-points): 5 s on 4 vCPUs (AMD EPYC).", "Our DFT code, r²SCAN DFPT Γ-point phonons, permittivity and Born charges with their ground state (3 atoms, 800 k-points, further k-points of its own for the field's response): 6 s on 16 vCPUs (AMD EPYC).", "pydefect, finite-size charge corrections, 31 runs: 2 to 3 s each on 4 vCPUs, summing to 74 s.", "Its runs, timed or not, include those on the perfect crystal, and any on an element, but not those behind its hull of competing phases."]}}